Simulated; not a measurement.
{"series": "The ions of TiCl₃₋ₙ(OEt)ₙ, in the gas", "what_changes": "the number of Cl ligands that OEt replaces, n", "about": "These values are gathered from the members' own records, and the series may have further members that aren't given here. A pair of members is compared in the methods that have both. The methods disagree on it if two put it in opposite orders, each by more than any stated margin, and it's otherwise too close to tell if one is within that margin. Signs are counted likewise. A percentage is null where the mean size is within the margin. Agreement between methods doesn't show that they're right.", "quantities": [{"quantity": "the vertical ionisation energy, in eV", "methods_and_checks": ["Single points in PySCF, in a triple-zeta basis with diffuse functions (quadruple zeta for CCSD(T)), on ωB97X-D3(BJ) structures, with a shared spin–orbit shift and, unless the value is vertical, zero-point energy. A member may never have been made. The check that follows covers only the members that are marked as within it. On 24 measured vertical ionisation energies of transition metals' compounds (d⁰ and d¹⁰ halides and oxides, metallocenes and two carbonyls), ωB97M-V is off by a mean of 0.22 eV (2.3%), which passes the limit of 5% that was set beforehand, as do its trends."], "members": [{"member": "TiCl3", "note": "It's within the check. CCSD(T) is unsure, since its triples move it by 0.82 eV for this value.", "ωB97M-V": 9.45, "PBE0-D3(BJ)": 9.24, "r²SCAN-D4": 8.87, "B2GP-PLYP-D3(BJ)": 8.96, "CCSD(T)": 9.1}, {"member": "TiCl2(OEt)", "note": "CCSD(T) is unsure, since its triples move it by 0.74 eV for this value.", "ωB97M-V": 8.55, "PBE0-D3(BJ)": 8.33, "r²SCAN-D4": 7.99, "B2GP-PLYP-D3(BJ)": 8.08, "CCSD(T)": 8.23}, {"member": "Ti(OEt)3", "ωB97M-V": 6.92, "PBE0-D3(BJ)": 6.73, "r²SCAN-D4": 6.45, "B2GP-PLYP-D3(BJ)": 6.48}], "agreement": {"margin": 0.05, "all methods": {"on_each_member's_sign": {"agree": 3, "disagree": 0}, "on_each_pair's_order": {"agree": 3, "disagree": 0}}, "PBE0-D3(BJ) against ωB97M-V": {"on_each_member's_sign": {"agree": 3, "disagree": 0}, "on_each_pair's_order": {"agree": 3, "disagree": 0}, "mean_difference": -0.207, "mean_absolute_difference_as_percent_of_the_mean_size": 2.5, "mean_absolute_difference_in_changes_between_members_as_percent_of_their_mean_size": 1.2}, "r²SCAN-D4 against ωB97M-V": {"on_each_member's_sign": {"agree": 3, "disagree": 0}, "on_each_pair's_order": {"agree": 3, "disagree": 0}, "mean_difference": -0.537, "mean_absolute_difference_as_percent_of_the_mean_size": 6.5, "mean_absolute_difference_in_changes_between_members_as_percent_of_their_mean_size": 4.3}, "B2GP-PLYP-D3(BJ) against ωB97M-V": {"on_each_member's_sign": {"agree": 3, "disagree": 0}, "on_each_pair's_order": {"agree": 3, "disagree": 0}, "mean_difference": -0.467, "mean_absolute_difference_as_percent_of_the_mean_size": 5.6, "mean_absolute_difference_in_changes_between_members_as_percent_of_their_mean_size": 2.0}, "CCSD(T) against ωB97M-V": {"on_each_member's_sign": {"agree": 2, "disagree": 0}, "on_each_pair's_order": {"agree": 1, "disagree": 0}, "mean_difference": -0.335, "mean_absolute_difference_as_percent_of_the_mean_size": 3.7, "mean_absolute_difference_in_changes_between_members_as_percent_of_their_mean_size": 3.3}}}, {"quantity": "the adiabatic ionisation energy, in eV", "methods_and_checks": ["Single points in PySCF, in a triple-zeta basis with diffuse functions (quadruple zeta for CCSD(T)), on ωB97X-D3(BJ) structures, with a shared spin–orbit shift and, unless the value is vertical, zero-point energy. A member may never have been made. Each ion has the lowest form that any start reached. Other isomers weren't searched for, and may lie lower. The check that follows covers only the members that are marked as within it. On 23 measured adiabatic ionisation energies of transition metals' compounds (small oxides, carbonyls, Cp compounds and three monofluorides), ωB97M-V is off by a mean of 0.22 eV (2.9%), which passes the limit of 5% that was set beforehand, as do its trends."], "members": [{"member": "TiCl3", "note": "CCSD(T) is unsure, since its triples move it by 0.73 eV for this value.", "ωB97M-V": 9.18, "PBE0-D3(BJ)": 8.98, "r²SCAN-D4": 8.67, "B2GP-PLYP-D3(BJ)": 8.76, "CCSD(T)": 8.86}, {"member": "TiCl2(OEt)", "note": "CCSD(T) is unsure, since its triples move it by 0.65 eV for this value.", "ωB97M-V": 8.22, "PBE0-D3(BJ)": 8.03, "r²SCAN-D4": 7.74, "B2GP-PLYP-D3(BJ)": 7.82, "CCSD(T)": 7.94}, {"member": "Ti(OEt)3", "ωB97M-V": 6.59, "PBE0-D3(BJ)": 6.45, "r²SCAN-D4": 6.2, "B2GP-PLYP-D3(BJ)": 6.24}], "agreement": {"margin": 0.05, "all methods": {"on_each_member's_sign": {"agree": 3, "disagree": 0}, "on_each_pair's_order": {"agree": 3, "disagree": 0}}, "PBE0-D3(BJ) against ωB97M-V": {"on_each_member's_sign": {"agree": 3, "disagree": 0}, "on_each_pair's_order": {"agree": 3, "disagree": 0}, "mean_difference": -0.177, "mean_absolute_difference_as_percent_of_the_mean_size": 2.2, "mean_absolute_difference_in_changes_between_members_as_percent_of_their_mean_size": 2.3}, "r²SCAN-D4 against ωB97M-V": {"on_each_member's_sign": {"agree": 3, "disagree": 0}, "on_each_pair's_order": {"agree": 3, "disagree": 0}, "mean_difference": -0.46, "mean_absolute_difference_as_percent_of_the_mean_size": 5.8, "mean_absolute_difference_in_changes_between_members_as_percent_of_their_mean_size": 4.6}, "B2GP-PLYP-D3(BJ) against ωB97M-V": {"on_each_member's_sign": {"agree": 3, "disagree": 0}, "on_each_pair's_order": {"agree": 3, "disagree": 0}, "mean_difference": -0.39, "mean_absolute_difference_as_percent_of_the_mean_size": 4.9, "mean_absolute_difference_in_changes_between_members_as_percent_of_their_mean_size": 2.7}, "CCSD(T) against ωB97M-V": {"on_each_member's_sign": {"agree": 2, "disagree": 0}, "on_each_pair's_order": {"agree": 1, "disagree": 0}, "mean_difference": -0.3, "mean_absolute_difference_as_percent_of_the_mean_size": 3.4, "mean_absolute_difference_in_changes_between_members_as_percent_of_their_mean_size": 4.2}}}, {"quantity": "the adiabatic electron affinity, in eV", "methods_and_checks": ["Single points in PySCF, in a triple-zeta basis with diffuse functions (quadruple zeta for CCSD(T)), on ωB97X-D3(BJ) structures, with a shared spin–orbit shift and, unless the value is vertical, zero-point energy. A member may never have been made. Each ion has the lowest form that any start reached. Other isomers weren't searched for, and may lie lower. The check that follows covers only the members that are marked as within it. On 36 measured adiabatic electron affinities of transition metals' compounds (mostly oxides and carbonyls, with only two halides), ωB97M-V is off by a mean of 0.20 eV (9.8%), which passes the limit of 12% that was set beforehand, as do its trends."], "members": [{"member": "TiCl3", "ωB97M-V": 2.18, "PBE0-D3(BJ)": 2.04, "r²SCAN-D4": 1.84, "B2GP-PLYP-D3(BJ)": 2.0, "CCSD(T)": 1.96}, {"member": "TiCl2(OEt)", "ωB97M-V": 1.38, "PBE0-D3(BJ)": 1.29, "r²SCAN-D4": 1.13, "B2GP-PLYP-D3(BJ)": 1.2, "CCSD(T)": 1.19}, {"member": "Ti(OEt)3", "ωB97M-V": 0.12, "PBE0-D3(BJ)": -0.05, "r²SCAN-D4": 0.0, "B2GP-PLYP-D3(BJ)": 0.01}], "agreement": {"margin": 0.05, "all methods": {"on_each_member's_sign": {"agree": 2, "disagree": 0, "too_close_to_tell": 1}, "on_each_pair's_order": {"agree": 3, "disagree": 0}}, "PBE0-D3(BJ) against ωB97M-V": {"on_each_member's_sign": {"agree": 2, "disagree": 0, "too_close_to_tell": 1}, "on_each_pair's_order": {"agree": 3, "disagree": 0}, "mean_difference": -0.133, "mean_absolute_difference_as_percent_of_the_mean_size": 10.9, "mean_absolute_difference_in_changes_between_members_as_percent_of_their_mean_size": 3.9}, "r²SCAN-D4 against ωB97M-V": {"on_each_member's_sign": {"agree": 2, "disagree": 0, "too_close_to_tell": 1}, "on_each_pair's_order": {"agree": 3, "disagree": 0}, "mean_difference": -0.237, "mean_absolute_difference_as_percent_of_the_mean_size": 19.3, "mean_absolute_difference_in_changes_between_members_as_percent_of_their_mean_size": 10.7}, "B2GP-PLYP-D3(BJ) against ωB97M-V": {"on_each_member's_sign": {"agree": 2, "disagree": 0, "too_close_to_tell": 1}, "on_each_pair's_order": {"agree": 3, "disagree": 0}, "mean_difference": -0.157, "mean_absolute_difference_as_percent_of_the_mean_size": 12.8, "mean_absolute_difference_in_changes_between_members_as_percent_of_their_mean_size": 3.4}, "CCSD(T) against ωB97M-V": {"on_each_member's_sign": {"agree": 2, "disagree": 0}, "on_each_pair's_order": {"agree": 1, "disagree": 0}, "mean_difference": -0.205, "mean_absolute_difference_as_percent_of_the_mean_size": 11.5, "mean_absolute_difference_in_changes_between_members_as_percent_of_their_mean_size": 3.8}}}, {"quantity": "the peak of the total cross section for ionisation by electrons, in Å²", "methods_and_checks": ["The binary-encounter-Bethe (BEB) model, on PySCF's Hartree–Fock orbitals with its threshold moved to DFT's ionisation energy, or on G₀W₀'s levels from ωB97X-D3(BJ). Both have core potentials beyond Ne. On 1 measured peak cross section of a transition metal's compound, BEB on Hartree–Fock's levels is off by 0.30 Å² (2.0%), but that is too few to judge."], "members": [{"member": "TiCl3", "BEB on Hartree–Fock's levels": 12.0, "BEB on G₀W₀'s levels": 13.5}, {"member": "TiCl2(OEt)", "BEB on Hartree–Fock's levels": 15.7, "BEB on G₀W₀'s levels": 17.8}, {"member": "Ti(OEt)3", "BEB on Hartree–Fock's levels": 23.7, "BEB on G₀W₀'s levels": 27.5}], "agreement": {"BEB on G₀W₀'s levels against BEB on Hartree–Fock's levels": {"on_each_member's_sign": {"agree": 3, "disagree": 0}, "on_each_pair's_order": {"agree": 3, "disagree": 0}, "mean_difference": 2.47, "mean_absolute_difference_as_percent_of_the_mean_size": 14.4, "mean_absolute_difference_in_changes_between_members_as_percent_of_their_mean_size": 19.7}}}, {"quantity": "the mean static electronic polarisability, in Å³", "methods_and_checks": ["ωB97M-V without its VV10 term, in PySCF, with all electrons in x2c-TZVPPall and diffuse functions. The polarisability is the electronic part alone, from the dipole in small static fields. The check that follows covers only the members that are marked as within it. On 16 measured polarisabilities (of hydrides, halides, three metallocenes and OsO4), ωB97M-V is off by a mean of 0.31 Å³ (3.6%), which passes the limit of 6% that was set beforehand, as do its trends."], "members": [{"member": "TiCl3", "ωB97M-V": 11.4}, {"member": "TiCl2(OEt)", "ωB97M-V": 14.0}, {"member": "Ti(OEt)3", "ωB97M-V": 19.4}]}]}